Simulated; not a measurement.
{"reaction": "Si(OMe)3(OtBu) → Si(OMe)3 + OtBu", "what": "Loss of OtBu from (tert-butoxy)trimethoxysilane as a radical, in the gas", "ligands": {"OMe": "methoxo", "OtBu": "tert-butoxo"}, "about": "Each species is calculated as one uncharged molecule in vacuum, in its lowest form found, whatever its form in a real solid, liquid or vapour. Molecules are chosen to fill series, and some have never been made.", "series": ["Loss of OtBu from M(OMe)3(OtBu) as a radical, in the gas", "Loss of X from Si(OMe)3X as a radical, in the gas", "Loss of OtBu from Si(OtBu)Z3 as a radical, in the gas"], "method": {"program": "The DFT code, in Gaussian basis sets, with all electrons and scalar relativity (X2C).", "structures": "Shapes, conformers and spins were searched with the learned potential OrbMol-v2. The lowest few of each spin were then relaxed in PBE0-D3(BJ), which also gave the harmonic vibrations. That used x2c-TZVPPall on C and H, and the energies' basis on other atoms.", "energies": "Single points on those structures, each with a search for lower electronic states, in x2c-TZVPPall (quadruple zeta from K on) with added diffuse functions, and with no counterpoise correction. Open shells are unrestricted, and so is a singlet where that lowers it. Each species has the spin that is lowest in ωB97M-V, which is the main method. ωB97M(2) is a double hybrid.", "CCSD(T)": "On restricted Hartree–Fock orbitals, in x2c-TZVPPall, plus MP2's change on going to x2c-QZVPPall with added diffuse functions. Hf to Hg instead have cc-pwCVTZ-PP and cc-pwCVQZ-PP, with core potentials. The valence is correlated, with any shells just under it, and the rest is frozen. It isn't extrapolated to a complete basis.", "thermal_terms": "An ideal gas at 1 bar, of rigid rotors with PBE0-D3(BJ)'s unscaled harmonic vibrations. The entropy of modes under about 100 cm⁻¹ is damped by Grimme's formula. Only one conformer counts, so entropies and free energies of floppy molecules are rough. All the methods share these terms, and the spin–orbit shift.", "charges_and_bond_orders": "Intrinsic charges and spin populations come from the DFT code's own form of intrinsic atomic orbitals, and bond orders are Wiberg–Mayer indices in similar orbitals.", "spin_orbit_coupling": "Only degenerate radicals' first-order lowering is counted, from their PBE0 orbitals, or for a free atom from the DFT code's built-in PBE atom."}, "check_against_measurements": "This reaction counts as unchecked, as the check had too few cases like it. On 36 measured main-group bond enthalpies (nearly all to H, halogens or alkyls, and none of them to Ga or In), ωB97M-V is off by a mean of 10 kJ/mol (3.1%), and passes the marks that were set beforehand.", "check_of_the_search": "Of 139 random reactions that were searched again, with 2.5 times the effort and other random starts, 0 of 263 species and 2 of 32 saddles came out over 4 kJ/mol lower. The largest fall in a barrier was 41 kJ/mol (13%). The reaction enthalpies moved by a mean of 0.1 kJ/mol (0.04%). That leaves out 1 whose repeat hadn't ended.", "products_less_reactants": {"enthalpy_at_298_K_kJ_per_mol": {"ωB97M-V": 532.5, "PBE0-D3(BJ)": 497.9, "r²SCAN-D4": 491.3, "ωB97M(2)": 529.5, "CCSD(T)": 534.4}, "agreement": "The 5 values agree on its sign. They span 43 kJ/mol, or 8% of ωB97M-V's.", "its_parts_kJ_per_mol": {"ωB97M-V electronic energy": 545.6, "spin–orbit shift": -0.8, "PBE0-D3(BJ) zero-point energy": -15.1, "heating to 298 K": 2.7}, "PBE0-D3(BJ)_entropy_at_298_K_J_per_mol_K": 199, "ωB97M-V_Gibbs_energy_at_1_bar_kJ_per_mol": {"298 K": 473, "500 K": 431, "700 K": 389}, "D3(BJ)_dispersion's_part_of_PBE0's_value_kJ_per_mol": 19.5}, "the_broken_bond_in_PBE0-D3(BJ)": {"ligand": "OtBu", "distances_Å": {"Si–O": 1.618}, "bond_order": 0.8, "relaxed_force_constant_N_per_m": 501, "ligand's_intrinsic_charge_e": -0.43, "ligand's_Bader_charge_e": -0.81, "electronic_energy_to_part_the_unrelaxed_fragments_kJ_per_mol": 521, "their_relaxation_afterwards_kJ_per_mol": {"the rest": -5, "the ligand": -6}}, "ceilings_on_the_rate": {"method": "A rough ceiling, as no path was searched: the equilibrium constant, times the rate at which the two products would rejoin if every collision of hard spheres 5 Å across did so, and at most kT/h. A barrier to rejoining, a change of spin or the need to line up makes the real rate lower, perhaps by powers of ten. It's the forward rate alone, in the high-pressure limit, so a small molecule at a reactor's pressure can be far slower, and a surface far faster. The rates aren't checked against measurements, and an error of 10 kJ/mol changes one 8-fold at 300 °C. The methods share their entropies, whose error can be tenfold too, and isn't in the spread.", "200 °C": {"log10_of_the_rate_per_s": {"ωB97M-V": -38.4, "PBE0-D3(BJ)": -34.6, "r²SCAN-D4": -33.9, "ωB97M(2)": -38.1, "CCSD(T)": -38.6}, "spread_across_methods_in_powers_of_ten": 4.8, "in_ωB97M-V": {"set_by": "the products' parting", "ΔH_kJ_per_mol": 532, "log10_of_the_prefactor_of_exp(−ΔH/RT)_per_s": 20.3}}, "300 °C": {"log10_of_the_rate_per_s": {"ωB97M-V": -28.2, "PBE0-D3(BJ)": -25.0, "r²SCAN-D4": -24.4, "ωB97M(2)": -27.9, "CCSD(T)": -28.3}, "spread_across_methods_in_powers_of_ten": 3.9, "in_ωB97M-V": {"set_by": "the products' parting", "ΔH_kJ_per_mol": 531, "log10_of_the_prefactor_of_exp(−ΔH/RT)_per_s": 20.2}}, "400 °C": {"log10_of_the_rate_per_s": {"ωB97M-V": -20.9, "PBE0-D3(BJ)": -18.3, "r²SCAN-D4": -17.7, "ωB97M(2)": -20.7, "CCSD(T)": -21.1}, "spread_across_methods_in_powers_of_ten": 3.4, "in_ωB97M-V": {"set_by": "the products' parting", "ΔH_kJ_per_mol": 530, "log10_of_the_prefactor_of_exp(−ΔH/RT)_per_s": 20.2}}}, "species": [{"species": "Si(OMe)3(OtBu)", "name": "(tert-butoxy)trimethoxysilane", "formula": "C7H18O4Si", "spin": "singlet", "starts_relaxed": {"by the learned potential": 40, "by DFT, until clearly higher": 2}, "in_PBE0-D3(BJ)": {"bonds_to_the_centre": [{"ligand": "OMe", "count": 3, "distances_Å": {"Si–O": 1.628}, "bond_order": 0.76, "relaxed_force_constant_N_per_m": 487, "ligand's_intrinsic_charge_e": -0.46}, {"ligand": "OtBu", "count": 1, "distances_Å": {"Si–O": 1.618}, "bond_order": 0.8, "relaxed_force_constant_N_per_m": 501, "ligand's_intrinsic_charge_e": -0.43}], "angles_degrees": {"O–Si–O": [106, 107, 109, 113, 115]}, "centre's_charge_e": {"intrinsic": 1.81, "Bader": 3.27}, "dipole_moment_D": 0.43, "highest_filled_level_eV": -7.99, "orbital_gap_eV": 7.8, "zero_point_energy_kJ_per_mol": 671.9, "entropy_at_298_K_J_per_mol_K": 550, "strongest_harmonic_infrared_bands_[cm⁻¹,km/mol]": [[861, 211], [1097, 354], [1149, 559], [1217, 369], [3026, 186]], "atoms_Å": "Si 0.000 0.000 0.000; C -0.758 -1.046 2.345; O -0.101 -1.190 1.106; H -0.627 -1.970 2.909; H -0.338 -0.217 2.920; H -1.829 -0.870 2.209; C -2.043 -0.627 -1.605; O -1.414 0.302 -0.749; H -1.414 -0.853 -2.470; H -2.268 -1.561 -1.082; H -2.979 -0.188 -1.953; C 2.335 -0.981 -0.864; O 1.034 -0.519 -1.143; H 2.953 -0.188 -0.430; H 2.790 -1.303 -1.801; H 2.315 -1.826 -0.171; C 1.509 3.382 1.294; C 0.482 2.708 0.400; C -0.903 3.287 0.640; C 0.879 2.842 -1.062; O 0.471 1.331 0.790; H 1.561 4.451 1.082; H 2.496 2.946 1.132; H 1.240 3.247 2.342; H -1.640 2.773 0.022; H -0.922 4.351 0.397; H -1.183 3.166 1.688; H 0.149 2.353 -1.710; H 1.856 2.391 -1.238; H 0.930 3.896 -1.343"}}, {"species": "Si(OMe)3", "name": "trimethoxosilicon", "formula": "C3H9O3Si", "spin": "doublet", "⟨S²⟩_in_ωB97M-V": 0.751, "starts_relaxed": {"by the learned potential": 32, "by DFT, until clearly higher": 2}, "in_PBE0-D3(BJ)": {"bonds_to_the_centre": [{"ligand": "OMe", "count": 3, "distances_Å": {"Si–O": 1.635}, "bond_order": 0.82, "relaxed_force_constant_N_per_m": 456, "ligand's_intrinsic_charge_e": -0.45}], "angles_degrees": {"O–Si–O": [108]}, "centre's_charge_e": {"intrinsic": 1.34, "Bader": 2.45}, "centre's_intrinsic_spin_population": 0.73, "dipole_moment_D": 0.55, "highest_filled_level_eV": -5.62, "orbital_gap_eV": 3.81, "zero_point_energy_kJ_per_mol": 335.6, "entropy_at_298_K_J_per_mol_K": 427, "strongest_harmonic_infrared_bands_[cm⁻¹,km/mol]": [[823, 181], [1141, 726], [1209, 246], [3029, 204], [3098, 80]], "atoms_Å": "Si 0.000 0.000 0.000; C 1.445 -1.307 1.879; O 1.193 -0.985 0.527; H 1.682 -0.411 2.458; H 2.299 -1.983 1.908; H 0.588 -1.808 2.337; C 0.248 -0.805 -2.572; O 0.193 0.224 -1.608; H 0.373 -0.341 -3.551; H 1.093 -1.473 -2.386; H -0.674 -1.394 -2.581; C -0.594 2.602 0.453; O 0.165 1.447 0.743; H -0.453 2.915 -0.584; H -1.661 2.433 0.629; H -0.255 3.400 1.113"}}, {"species": "OtBu", "name": "tert-butoxyl radical", "formula": "C4H9O", "smiles": "CC(C)(C)[O]", "spin": "doublet", "⟨S²⟩_in_ωB97M-V": 0.754}], "run_times": ["search over shapes, conformers and spins, with the learned potential OrbMol-v2, 3 runs (14 to 30 atoms): 17 to 211 s each on 4 vCPUs (AMD EPYC, Intel Xeon).", "PBE0-D3(BJ) relaxations and vibrations, in the DFT code (30 atoms): 193 s on 16 vCPUs (AMD EPYC).", "single points in four functionals, with PBE0's charges and bond orders, in the DFT code (30 atoms): 129 s on 16 vCPUs (AMD EPYC).", "PBE0-D3(BJ) relaxations and vibrations, in the DFT code (16 atoms): 60 s on 8 vCPUs (AMD EPYC).", "single points in four functionals, with PBE0's charges and bond orders, in the DFT code (16 atoms): 38 s on 8 vCPUs (AMD EPYC).", "PBE0-D3(BJ) relaxations and vibrations, in the DFT code (14 atoms): 50 s on 4 vCPUs (AMD EPYC).", "single points in four functionals, with PBE0's charges and bond orders, in the DFT code (14 atoms): 85 s on 4 vCPUs (AMD EPYC).", "CCSD(T) in a triple-zeta basis, and MP2 in a quadruple-zeta one, in the DFT code (30 atoms): 55 s on one H200.", "CCSD(T) in a triple-zeta basis, and MP2 in a quadruple-zeta one, in the DFT code, 2 runs (14 to 16 atoms): 158 to 532 s each on 16 vCPUs (AMD EPYC).", "PBE0-D3(BJ) single points of the two unrelaxed fragments, in the DFT code (14 atoms): 13 s on 8 vCPUs (AMD EPYC)."]}